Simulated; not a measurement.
{"formula": "SrRuO3", "space_group": "Pm-3m", "property": "magnetic moments under pressure", "method": {"name": "r²SCAN, from cells of slightly less and more volume with the shape and atoms relaxed, at 0 K", "program": "dft", "known_error": "In our tests of r²SCAN on three strongly magnetic metals, the net moment's fall with pressure was within 12% of the measured one in two of them, but three times too small in YFe₂, and in 29 crystals whose d ln m/d ln V was 1 or more, another meta-GGA found no magnetic order in half, and typically differed by a factor of two in the rest."}, "notes": ["The remaining notes are on the crystal's structure and ground state.", "A real form can lie above another if it is made at high pressure or temperature. DFT can also misrank two forms, as r²SCAN puts rutile above anatase, and hcp Co above bcc.", "Without a U, r²SCAN can turn an insulating oxide or halide with moments into a metal.", "r²SCAN can give a metal moments that are too large, or that the real one lacks, and can choose the wrong order."], "caution": "Some of these results are doubtful; see the notes after them.", "structure": {"cell": {"a": 3.938}, "sites": [["Sr", "1a", 0, 0, 0], ["Ru", "1b", 0.5, 0.5, 0.5], ["O", "3c", 0, 0.5, 0.5]], "relaxed_in": "r²SCAN", "starting_structure": "a calculated one from the Materials Project"}, "values": {"log_moment_slope_with_log_volume": null, "hydrostatic_bulk_modulus_GPa": 175}, "measured": ["Measured on SrRuO3 (orthorhombic perovskite, Pnma): bulk modulus 192 GPa (powder, 300 K, high-pressure XRD equation of state).", "Measured on SrRuO3 (Pnma): bulk modulus 171.7 GPa (polycrystal, 97% dense, ultrasonic pulse-echo)."], "ground_state": {"method": "r²SCAN", "program": "dft", "energy_above_hull_meV_per_atom": 26, "magnetic_order": "ferromagnetic"}, "notes_on_the_results": {"notes": ["With 2% less and more volume (steps of 0.02 in ln V), and the shape and atoms relaxed, in the same magnetic order, the pressure changes by +4.02 and −3.00 GPa, which is a bulk modulus of 175 GPa.", "The integral of the spin density's size, which is 0.42 μB per atom, changes by −0.17% when squeezed and by +7.06% when stretched. Those make no single slope, as where the spin state changes. The squeezed side alone gives a d ln m/d ln V of 0.09 and the stretched side 3.53, and neither counts as a result.", "The remaining notes are on the crystal's structure and ground state.", "The crystal lies 26 meV per atom above another structure of this formula, one from the Materials Project in space group Pnma.", "The ground state leaves out spin–orbit coupling, which is strong on Ru, and can change or remove the moments, and with them the order and any gap."]}, "run_times": {"this_property": ["r²SCAN relaxation in a fixed cell, 3 runs (5 atoms, 1,458 k-points, spin-polarised, 1 step): 21 to 30 s each on 4 vCPUs (AMD EPYC), summing to 74 s."]}}